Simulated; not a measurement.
{"formula": "Ca4Ti3O10", "space_group": "Pbca", "property": "Raman spectrum", "method": {"name": "harmonic modes at Γ, from force constants, Born charges and Raman tensors by perturbation theory in r²SCAN, with Placzek's formula for a powder's areas at 532 nm and 300 K, off resonance", "program": "The DFT code, with our own scripts for the modes, their symmetries and their areas", "known_error": "In our tests on 40 insulators, half of 110 measured Raman lines were met within 1.4%, and nine in ten within 7%; the line of largest area was the one that is measured strongest in 8 of 10 crystals (whose spectra we took from memory), and no efficiency was set against a measured one."}, "notes": ["Strongest means of largest area. Widths aren't calculated, and a narrow line may stand taller.", "Only a few kinds of bond are examined in naming a mode's motion, so it may also stretch others.", "The remaining notes are on the crystal's structure and ground state.", "The gap in r²SCAN is typically 20 to 30% too narrow, by our tests."], "caution": "Some of these results are doubtful; see the notes after them.", "structure": {"cell": {"a": 5.392, "b": 5.453, "c": 27.007}, "sites": [["Ca", "8c", 0.0056, 0.0391, 0.4304], ["Ca", "8c", 0.0073, 0.5408, 0.7949], ["Ti", "4a", 0, 0, 0], ["Ti", "8c", 0.0005, 0.0082, 0.8578], ["O", "8c", 0.0644, 0.5193, 0.2877], ["O", "8c", 0.0736, 0.5175, 0.5704], ["O", "8c", 0.2104, 0.7125, 0.1512], ["O", "8c", 0.2107, 0.7081, 0.8692], ["O", "8c", 0.2093, 0.7095, 0.9891]], "relaxed_in": "r²SCAN", "starting_structure": "a calculated one from the Materials Project"}, "values": {"lines_allowed_by_symmetry": 96, "strongest_line_cm-1": 133, "strongest_line_percent_of_area": 16, "strongest_line_efficiency_1e-9_per_cm_per_sr": 330, "total_efficiency_1e-9_per_cm_per_sr": 2100, "lines": [{"frequency_cm-1": 62, "symmetry": "B1g", "area_percent_of_strongest": 8, "kinetic_energy_and_motion": "Ca 38%, Ti 38%, O 24%"}, {"frequency_cm-1": 65, "symmetry": "Ag", "area_percent_of_strongest": 33, "kinetic_energy_and_motion": "Ca 43%, Ti 36%, O 21%"}, {"frequency_cm-1": 94, "symmetry": "B2g", "area_percent_of_strongest": "<1", "kinetic_energy_and_motion": "Ti 58%, Ca 29%"}, {"frequency_cm-1": 94, "symmetry": "B3g", "area_percent_of_strongest": "<1", "kinetic_energy_and_motion": "Ti 49%, Ca 36%"}, {"frequency_cm-1": 111, "symmetry": "B3g", "area_percent_of_strongest": "<1", "kinetic_energy_and_motion": "Ca 39%, O 38%, Ti 24%"}, {"frequency_cm-1": 133, "symmetry": "Ag", "area_percent_of_strongest": 100, "kinetic_energy_and_motion": "O 46%, Ca 40%"}, {"frequency_cm-1": 133, "symmetry": "B2g", "area_percent_of_strongest": 1, "kinetic_energy_and_motion": "Ca 54%, O 35%"}, {"frequency_cm-1": 142, "symmetry": "B1g", "area_percent_of_strongest": 51, "kinetic_energy_and_motion": "O 43%, Ti 31%, Ca 26%; stretches Ti–O"}, {"frequency_cm-1": 145, "symmetry": "B3g", "area_percent_of_strongest": "<1", "kinetic_energy_and_motion": "O 55%, Ca 38%"}, {"frequency_cm-1": 148, "symmetry": "Ag", "area_percent_of_strongest": "<1", "kinetic_energy_and_motion": "Ca 66%, O 33%"}, {"frequency_cm-1": 157, "symmetry": "Ag", "area_percent_of_strongest": 28, "kinetic_energy_and_motion": "O 58%, Ca 38%"}, {"frequency_cm-1": 158, "symmetry": "B3g", "area_percent_of_strongest": "<1", "kinetic_energy_and_motion": "Ca 85%"}, {"frequency_cm-1": 170, "symmetry": "B1g", "area_percent_of_strongest": 1, "kinetic_energy_and_motion": "Ca 92%"}, {"frequency_cm-1": 170, "symmetry": "B3g", "area_percent_of_strongest": 3, "kinetic_energy_and_motion": "O 85%"}, {"frequency_cm-1": 171, "symmetry": "B2g", "area_percent_of_strongest": "<1", "kinetic_energy_and_motion": "O 84%"}, {"frequency_cm-1": 172, "symmetry": "Ag", "area_percent_of_strongest": 31, "kinetic_energy_and_motion": "O 76%"}, {"frequency_cm-1": 174, "symmetry": "B2g", "area_percent_of_strongest": "<1", "kinetic_energy_and_motion": "Ca 69%, Ti 16%, O 15%"}, {"frequency_cm-1": 175, "symmetry": "B1g", "area_percent_of_strongest": 6, "kinetic_energy_and_motion": "O 66%, Ti 17%, Ca 17%"}, {"frequency_cm-1": 182, "symmetry": "Ag", "area_percent_of_strongest": 38, "kinetic_energy_and_motion": "O 36%, Ca 35%, Ti 28%"}, {"frequency_cm-1": 183, "symmetry": "B1g", "area_percent_of_strongest": 4, "kinetic_energy_and_motion": "Ca 56%, O 31%"}, {"frequency_cm-1": 185, "symmetry": "B2g", "area_percent_of_strongest": 2, "kinetic_energy_and_motion": "Ca 54%, O 24%, Ti 22%"}, {"frequency_cm-1": 190, "symmetry": "B1g", "area_percent_of_strongest": "<1", "kinetic_energy_and_motion": "Ca 86%"}, {"frequency_cm-1": 190, "symmetry": "B3g", "area_percent_of_strongest": 1, "kinetic_energy_and_motion": "O 82%"}, {"frequency_cm-1": 191, "symmetry": "B2g", "area_percent_of_strongest": "<1", "kinetic_energy_and_motion": "Ca 85%"}, {"frequency_cm-1": 198, "symmetry": "Ag", "area_percent_of_strongest": 77, "kinetic_energy_and_motion": "Ca 49%, Ti 36%, O 16%"}, {"frequency_cm-1": 211, "symmetry": "B3g", "area_percent_of_strongest": "<1", "kinetic_energy_and_motion": "Ca 62%, Ti 30%"}, {"frequency_cm-1": 215, "symmetry": "B2g", "area_percent_of_strongest": "<1", "kinetic_energy_and_motion": "Ca 90%"}, {"frequency_cm-1": 218, "symmetry": "B1g", "area_percent_of_strongest": 11, "kinetic_energy_and_motion": "Ca 80%"}, {"frequency_cm-1": 223, "symmetry": "B2g", "area_percent_of_strongest": "<1", "kinetic_energy_and_motion": "Ca 53%, O 36%"}, {"frequency_cm-1": 225, "symmetry": "B3g", "area_percent_of_strongest": 3, "kinetic_energy_and_motion": "Ca 54%, O 42%"}, {"frequency_cm-1": 227, "symmetry": "Ag", "area_percent_of_strongest": 6, "kinetic_energy_and_motion": "Ca 48%, O 44%"}, {"frequency_cm-1": 230, "symmetry": "B1g", "area_percent_of_strongest": "<1", "kinetic_energy_and_motion": "Ca 80%"}, {"frequency_cm-1": 237, "symmetry": "Ag", "area_percent_of_strongest": 11, "kinetic_energy_and_motion": "Ca 59%, O 32%"}, {"frequency_cm-1": 240, "symmetry": "B2g", "area_percent_of_strongest": 2, "kinetic_energy_and_motion": "Ca 56%, O 38%"}, {"frequency_cm-1": 243, "symmetry": "B3g", "area_percent_of_strongest": "<1", "kinetic_energy_and_motion": "Ca 82%, O 17%"}, {"frequency_cm-1": 243, "symmetry": "B1g", "area_percent_of_strongest": 4, "kinetic_energy_and_motion": "Ca 52%, O 47%"}, {"frequency_cm-1": 244, "symmetry": "Ag", "area_percent_of_strongest": 6, "kinetic_energy_and_motion": "Ca 54%, O 32%"}, {"frequency_cm-1": 245, "symmetry": "B2g", "area_percent_of_strongest": "<1", "kinetic_energy_and_motion": "Ca 50%, O 47%"}, {"frequency_cm-1": 248, "symmetry": "B3g", "area_percent_of_strongest": "<1", "kinetic_energy_and_motion": "Ca 77%, O 16%"}, {"frequency_cm-1": 262, "symmetry": "Ag", "area_percent_of_strongest": 15, "kinetic_energy_and_motion": "O 60%, Ca 39%"}, {"frequency_cm-1": 267, "symmetry": "B1g", "area_percent_of_strongest": 2, "kinetic_energy_and_motion": "O 71%, Ca 19%"}, {"frequency_cm-1": 276, "symmetry": "Ag", "area_percent_of_strongest": 16, "kinetic_energy_and_motion": "O 79%, Ca 17%"}, {"frequency_cm-1": 278, "symmetry": "B3g", "area_percent_of_strongest": "<1", "kinetic_energy_and_motion": "O 92%"}, {"frequency_cm-1": 289, "symmetry": "B3g", "area_percent_of_strongest": "<1", "kinetic_energy_and_motion": "O 45%, Ca 41%"}, {"frequency_cm-1": 298, "symmetry": "Ag", "area_percent_of_strongest": 3, "kinetic_energy_and_motion": "O 69%, Ca 24%"}, {"frequency_cm-1": 303, "symmetry": "B3g", "area_percent_of_strongest": "<1", "kinetic_energy_and_motion": "O 78%"}, {"frequency_cm-1": 304, "symmetry": "Ag", "area_percent_of_strongest": 2, "kinetic_energy_and_motion": "O 49%, Ca 48%"}, {"frequency_cm-1": 305, "symmetry": "B1g", "area_percent_of_strongest": "<1", "kinetic_energy_and_motion": "O 91%"}, {"frequency_cm-1": 315, "symmetry": "B2g", "area_percent_of_strongest": 3, "kinetic_energy_and_motion": "Ti 47%, O 44%"}, {"frequency_cm-1": 316, "symmetry": "B3g", "area_percent_of_strongest": 2, "kinetic_energy_and_motion": "O 74%"}, {"frequency_cm-1": 323, "symmetry": "B1g", "area_percent_of_strongest": "<1", "kinetic_energy_and_motion": "Ti 72%, Ca 16%"}, {"frequency_cm-1": 325, "symmetry": "B2g", "area_percent_of_strongest": 3, "kinetic_energy_and_motion": "O 77%, Ti 17%"}, {"frequency_cm-1": 335, "symmetry": "Ag", "area_percent_of_strongest": 1, "kinetic_energy_and_motion": "O 90%"}, {"frequency_cm-1": 337, "symmetry": "B3g", "area_percent_of_strongest": "<1", "kinetic_energy_and_motion": "O 88%"}, {"frequency_cm-1": 338, "symmetry": "B1g", "area_percent_of_strongest": 4, "kinetic_energy_and_motion": "O 87%"}, {"frequency_cm-1": 345, "symmetry": "B2g", "area_percent_of_strongest": "<1", "kinetic_energy_and_motion": "O 76%"}, {"frequency_cm-1": 356, "symmetry": "B1g", "area_percent_of_strongest": "<1", "kinetic_energy_and_motion": "O 95%"}, {"frequency_cm-1": 359, "symmetry": "B2g", "area_percent_of_strongest": "<1", "kinetic_energy_and_motion": "O 95%"}, {"frequency_cm-1": 383, "symmetry": "B2g", "area_percent_of_strongest": 1, "kinetic_energy_and_motion": "O 89%"}, {"frequency_cm-1": 386, "symmetry": "Ag", "area_percent_of_strongest": "<1", "kinetic_energy_and_motion": "O 83%"}, {"frequency_cm-1": 387, "symmetry": "B1g", "area_percent_of_strongest": "<1", "kinetic_energy_and_motion": "O 81%, Ti 15%"}, {"frequency_cm-1": 389, "symmetry": "B3g", "area_percent_of_strongest": "<1", "kinetic_energy_and_motion": "O 75%, Ti 19%"}, {"frequency_cm-1": 436, "symmetry": "Ag", "area_percent_of_strongest": 7, "kinetic_energy_and_motion": "O 57%, Ti 39%"}, {"frequency_cm-1": 442, "symmetry": "B2g", "area_percent_of_strongest": "<1", "kinetic_energy_and_motion": "O 70%, Ti 28%"}, {"frequency_cm-1": 451, "symmetry": "B3g", "area_percent_of_strongest": "<1", "kinetic_energy_and_motion": "O 70%, Ti 24%"}, {"frequency_cm-1": 452, "symmetry": "B1g", "area_percent_of_strongest": 3, "kinetic_energy_and_motion": "O 91%"}, {"frequency_cm-1": 461, "symmetry": "B2g", "area_percent_of_strongest": 1, "kinetic_energy_and_motion": "O 90%"}, {"frequency_cm-1": 465, "symmetry": "B1g", "area_percent_of_strongest": 1, "kinetic_energy_and_motion": "O 96%"}, {"frequency_cm-1": 471, "symmetry": "Ag", "area_percent_of_strongest": 6, "kinetic_energy_and_motion": "O 84%"}, {"frequency_cm-1": 471, "symmetry": "B1g", "area_percent_of_strongest": "<1", "kinetic_energy_and_motion": "O 55%, Ti 40%"}, {"frequency_cm-1": 471, "symmetry": "B2g", "area_percent_of_strongest": 1, "kinetic_energy_and_motion": "O 75%, Ti 22%; stretches Ti–O"}, {"frequency_cm-1": 472, "symmetry": "B3g", "area_percent_of_strongest": "<1", "kinetic_energy_and_motion": "O 83%"}, {"frequency_cm-1": 478, "symmetry": "B2g", "area_percent_of_strongest": 2, "kinetic_energy_and_motion": "O 98%"}, {"frequency_cm-1": 483, "symmetry": "B1g", "area_percent_of_strongest": 1, "kinetic_energy_and_motion": "O 96%; stretches Ti–O"}, {"frequency_cm-1": 492, "symmetry": "Ag", "area_percent_of_strongest": 10, "kinetic_energy_and_motion": "O 88%"}, {"frequency_cm-1": 493, "symmetry": "B1g", "area_percent_of_strongest": 7, "kinetic_energy_and_motion": "O 99%"}, {"frequency_cm-1": 496, "symmetry": "B2g", "area_percent_of_strongest": 2, "kinetic_energy_and_motion": "O 93%"}, {"frequency_cm-1": 500, "symmetry": "B3g", "area_percent_of_strongest": 2, "kinetic_energy_and_motion": "O 91%; stretches Ti–O"}, {"frequency_cm-1": 503, "symmetry": "Ag", "area_percent_of_strongest": 10, "kinetic_energy_and_motion": "O 96%; stretches Ti–O"}, {"frequency_cm-1": 507, "symmetry": "B3g", "area_percent_of_strongest": "<1", "kinetic_energy_and_motion": "O 85%; stretches Ti–O"}, {"frequency_cm-1": 519, "symmetry": "B3g", "area_percent_of_strongest": "<1", "kinetic_energy_and_motion": "O 97%; stretches Ti–O"}, {"frequency_cm-1": 519, "symmetry": "Ag", "area_percent_of_strongest": 44, "kinetic_energy_and_motion": "O 98%; stretches Ti–O"}, {"frequency_cm-1": 521, "symmetry": "B2g", "area_percent_of_strongest": 3, "kinetic_energy_and_motion": "O 85%; stretches Ti–O"}, {"frequency_cm-1": 523, "symmetry": "B1g", "area_percent_of_strongest": "<1", "kinetic_energy_and_motion": "O 80%, Ti 18%; stretches Ti–O"}, {"frequency_cm-1": 536, "symmetry": "B2g", "area_percent_of_strongest": "<1", "kinetic_energy_and_motion": "O 98%; stretches Ti–O"}, {"frequency_cm-1": 539, "symmetry": "B1g", "area_percent_of_strongest": 2, "kinetic_energy_and_motion": "O 99%; stretches Ti–O"}, {"frequency_cm-1": 550, "symmetry": "Ag", "area_percent_of_strongest": 2, "kinetic_energy_and_motion": "O 83%, Ti 16%; stretches Ti–O"}, {"frequency_cm-1": 553, "symmetry": "B3g", "area_percent_of_strongest": "<1", "kinetic_energy_and_motion": "O 81%, Ti 17%; stretches Ti–O"}, {"frequency_cm-1": 659, "symmetry": "Ag", "area_percent_of_strongest": 41, "kinetic_energy_and_motion": "O 81%, Ti 17%; stretches Ti–O"}, {"frequency_cm-1": 717, "symmetry": "B3g", "area_percent_of_strongest": "<1", "kinetic_energy_and_motion": "O 87%; stretches Ti–O"}, {"frequency_cm-1": 751, "symmetry": "Ag", "area_percent_of_strongest": 5, "kinetic_energy_and_motion": "O 88%; stretches Ti–O"}, {"frequency_cm-1": 756, "symmetry": "B3g", "area_percent_of_strongest": "<1", "kinetic_energy_and_motion": "O 84%; stretches Ti–O"}, {"frequency_cm-1": 785, "symmetry": "B2g", "area_percent_of_strongest": "<1", "kinetic_energy_and_motion": "O 99%; stretches Ti–O"}, {"frequency_cm-1": 785, "symmetry": "B1g", "area_percent_of_strongest": "<1", "kinetic_energy_and_motion": "O 99%; stretches Ti–O"}, {"frequency_cm-1": 807, "symmetry": "B2g", "area_percent_of_strongest": "<1", "kinetic_energy_and_motion": "O 100%; stretches Ti–O"}, {"frequency_cm-1": 807, "symmetry": "B1g", "area_percent_of_strongest": "<1", "kinetic_energy_and_motion": "O 100%; stretches Ti–O"}], "optical_modes_by_where_symmetry_allows_them": {"Raman": "24Ag + 24B1g + 24B2g + 24B3g", "infrared": "26B1u + 26B2u + 26B3u", "neither Raman nor infrared": "27Au"}, "mean_electronic_permittivity": 5.07}, "ground_state": {"method": "r²SCAN", "program": "dft", "energy_above_hull_meV_per_atom": 7, "magnetic_order": "none"}, "notes_on_the_results": {"notes": ["The line at 198 cm⁻¹ is 77% as strong as the strongest, so the calculation's error could make them change places.", "In the vibration at 133 cm⁻¹, with the largest move of an atom taken as 0.1 Å, the first-order changes of length include −0.06 to +0.08 Å for Ti–O (1.92 to 2.01 Å long, and changing most at 1.99) and −0.10 to +0.10 Å for Ca–O (2.29 to 2.67 Å long, and changing most at 2.64).", "For the three strongest lines, the sites with at least 15% of the kinetic energy are: Ca2 (26%) and O4 (20%) in the Ag line at 133 cm⁻¹; Ti2 (36%), Ca1 (26%) and Ca2 (22%) in the Ag line at 198 cm⁻¹; Ti2 (31%), Ca2 (19%) and O3 (16%) in the B1g line at 142 cm⁻¹. An element's sites are numbered in the structure's order.", "With a least direct gap of only 2.91 eV in r²SCAN, the Raman strengths are rough, and in our test a gap of 1.2 eV gave ZnO the wrong strongest line. They grow fast as a gap narrows, so any error in the gap shows in them, and a laser of 2.33 eV that is near the real gap, or above it, gives other strengths, by resonance.", "A separate calculation of its harmonic spectrum, by frozen waves, found no imaginary mode at its own wavevectors."]}, "run_times": {"this_property": ["r²SCAN DFPT Γ-point phonons, permittivity and Born charges with their ground state (68 atoms, 25 k-points, further k-points of its own for the field's response): 9.7 min on 16 vCPUs (AMD EPYC).", "r²SCAN DFPT Raman tensors and χ⁽²⁾ with their ground state (68 atoms, 25 k-points, further k-points of its own for the field's response): 7.5 min on 16 vCPUs (AMD EPYC).", "Together these used 4.6 vCPU-hours."]}}